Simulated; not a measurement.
{"formula": "Sr2SnO(PO4)2", "space_group": "C2/c", "property": "relaxed structure and formation energy", "method": {"name": "r²SCAN", "program": "dft", "known_error": "On oxides and halides in our tests, it missed measured formation enthalpies by 0.07 eV per atom and volumes by 1% on average. Its competing phases and elements may have used any of our builds. Put on one zero, their energies agreed within 0.13 meV per atom in nine of ten, but about one magnetic run in fifty ended in another state."}, "notes": ["A learned potential took the relaxation's first steps, and DFT finished it. No distortion of lower symmetry was looked for, except any that an order of spins or orbitals brings, so the crystal may be unstable against one.", "The values with spin–orbit coupling rest on a further run, with no atom moved. All the others leave it out.", "The hull is built from a list of measured and predicted phases of these elements, in the same method. Most of those were relaxed by a learned potential and then loosely by DFT, which in a few left the potential's cell as it was.", "A label such as Sr1 counts that element's sites, in the structure's order.", "Our list of phases has no other structure of this formula, so none was compared.", "The gap in r²SCAN is typically 20 to 30% too narrow, by our tests."], "structure": {"cell": {"a": 7.436, "b": 16.054, "c": 6.966, "beta": 121.38}, "sites": [["Sr", "4e", 0, 0.1251, 0.25], ["Sr", "4e", 0, 0.5398, 0.25], ["Sn", "4c", 0.25, 0.25, 0], ["P", "4e", 0, 0.337, 0.25], ["P", "4e", 0, 0.926, 0.25], ["O", "4e", 0, 0.6973, 0.25], ["O", "8f", 0.1091, 0.1324, 0.9617], ["O", "8f", 0.1113, 0.3923, 0.4586], ["O", "8f", 0.1574, 0.2765, 0.2347], ["O", "8f", 0.1688, 0.0212, 0.7497]], "relaxed_in": "r²SCAN", "before_relaxation": {"source": "a guess, made by putting other elements into another crystal's structure, and relaxing or resizing it with learned potentials", "space_group": "C2/c", "cell": {"a": 7.446, "b": 16.033, "c": 6.96, "beta": 121.5}, "sites": [["Sr", "4e", 0, 0.1253, 0.25], ["Sr", "4e", 0, 0.5397, 0.25], ["Sn", "4c", 0.25, 0.25, 0], ["P", "4e", 0, 0.3372, 0.25], ["P", "4e", 0, 0.926, 0.25], ["O", "4e", 0, 0.6968, 0.25], ["O", "8f", 0.1089, 0.1325, 0.9622], ["O", "8f", 0.1111, 0.3925, 0.4592], ["O", "8f", 0.1583, 0.2769, 0.2359], ["O", "8f", 0.1692, 0.0214, 0.7503]]}}, "values": {"formation_energy_eV_per_atom": -2.779, "energy_above_hull_meV_per_atom": 0, "cohesive_energy_eV_per_atom": 5.58, "band_gap_eV": 4.42, "gap_is_direct": false, "least_direct_gap_eV": 4.44, "density_g_per_cm3": 4.68, "volume_Å3_per_atom": 12.68, "magnetic_order": "none", "formation_energy_with_spin_orbit_eV_per_atom": -2.777, "band_gap_with_spin_orbit_eV": 4.43, "least_direct_gap_with_spin_orbit_eV": 4.44, "dimensions_of_bonding": 3, "is_polar": false, "nearest_neighbours_Å": {"P–O": 1.52, "Sn–O": 1.96, "Sr–O": 2.53}, "neighbours": {"Sr1": "8 O at 2.53 to 2.72 Å [4 more O at 3.45 to 3.51 Å]", "Sr2": "11 O at 2.53 to 3.06 Å", "Sn": "6 O (2 at 1.96, 2 at 2.11 and 2 at 2.12 Å) [SnO₆ octahedron, angles 85 to 95°]", "P1 and P2": "4 O at 1.52 to 1.57 Å", "O1": "2 Sn at 1.96 Å (129° apart) and 1 Sr at 2.53 Å", "O2": "1 P at 1.57 Å, 1 Sn at 2.11 Å (P–O–Sn 129°) and 2 Sr at 2.53 and 2.94 Å", "O3": "1 P at 1.53 Å and 3 Sr (1 at 2.54, 1 at 2.67 and 1 at 2.78 Å)", "O4": "1 P at 1.57 Å, 1 Sn at 2.12 Å (P–O–Sn 137°) and 1 Sr at 2.72 Å", "O5": "1 P at 1.52 Å and 3 Sr (1 at 2.65, 1 at 2.66 and 1 at 3.06 Å)"}, "shortest_distances_of_other_pairs_Å": {"Sr–P": 3.2, "Sn–Sn": 3.53, "Sr–Sr": 3.71, "Sr–Sn": 3.73}, "lowest_mixture_of_other_formulas": [{"formula": "Sr2P2O7", "space_group": "Pnma", "share_of_atoms": 0.786, "formation_energy_eV_per_atom": -3.023, "structure_is_from": "the Materials Project"}, {"formula": "SnO2", "space_group": "P4_2/mnm", "share_of_atoms": 0.214, "formation_energy_eV_per_atom": -1.869, "structure_is_from": "the Materials Project"}], "energy_above_that_mixture_meV_per_atom": -3}, "notes_on_the_results": {"notes": ["Through its 8 O, Sr1 shares faces with 2 Sr, edges with 2 Sr, 2 Sn and 2 P, and corners with 4 P. Through its 11 O, Sr2 shares faces with 4 Sr, edges with 2 Sr, 2 Sn and 3 P, and corners with 4 P. Through its 6 O, Sn shares edges with 4 Sr, and corners with 2 Sn (Sn–O–Sn 129°) and 4 P. Through its 4 O, P1 shares edges with 2 Sr, and corners with 4 Sr and 2 Sn. Through its 4 O, P2 shares edges with 3 Sr, and corners with 4 Sr and 2 Sn.", "The formation energy is relative to fcc Sr (ferromagnetic in r²SCAN, unlike the real metal; the moments lower that metal by about 8 meV per Sr atom), grey Sn, black P (measured enthalpies usually start from red P or else from white P, which lies higher) and O₂ molecules.", "The relaxed crystal is itself among the listed phases, one built by analogy with a form of Sr₂TiP₂O₉.", "No moments survive from a start with parallel spins.", "The band gap is indirect, from the zone-boundary point k = (0, 1, 0) to Γ. The least direct gap lies at Γ. Here k is in the reciprocal axes of the conventional cell."]}, "run_times": {"relaxation_and_ground_state": ["The learned potential PET-MAD, first guess at the structure, which DFT may not use (28 atoms): 17 s on 4 vCPUs (AMD EPYC).", "r²SCAN single point, 2 runs (28 atoms): 13 s (120 k-points) and 14 s (36 k-points, spin-polarised) on 16 vCPUs (AMD EPYC).", "r²SCAN single point (28 atoms, 20 k-points): 11 s on 4 vCPUs (AMD EPYC).", "r²SCAN relaxation (28 atoms, 36 k-points, 5 steps): 9 s on 16 vCPUs (AMD EPYC).", "r²SCAN single point with band energies, 2 runs (28 atoms, 36 k-points): 9 s (bands at 18 k-points) and 19 s (bands at 84 k-points) on 16 vCPUs (AMD EPYC).", "r²SCAN+SOC single point with band energies (28 atoms, 20 k-points, bands at 10 k-points): 23 s on 16 vCPUs (AMD EPYC).", "Together these used 25 vCPU-minutes."]}}